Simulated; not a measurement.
{"pair": "Ar–Ca", "atomic_numbers": [18, 20], "series": ["Short-range repulsion between Ar and another atom", "Short-range repulsion between Ca and another atom"], "about": "The energy of two neutral atoms as they're pushed together, over that of the separate atoms in the same method. It sets how an ion scatters and slows in plasma etching, sputtering and implantation. Each value is that of the lowest electronic state found with the nuclei at rest. A real collision can be too fast to stay in that state, and can eject electrons, and in a solid the neighbours change the last few eV.", "method": "All-electron calculations in PySCF, spin-unrestricted, with scalar relativity (spin-free X2C), Gaussian nuclei, density fitting and no spin–orbit coupling. The basis is Dyall's uncontracted all-electron triple-zeta one, to which we added even-tempered diffuse functions, and d and f functions in its gaps. It has no counterpoise correction. Of the functionals, r²SCAN is the main one, and only ωB97M-V has a term for dispersion.", "search": "At each distance r²SCAN searched the spins and the numbers of filled σ, π, δ and φ orbitals, in the like double-zeta basis, with real orbitals and the symmetry C2v. It moved one electron at a time, tried the neighbouring distances' configurations and orbitals, and tried opposite spins on the two atoms. The other methods ranked up to twelve of its configurations within 2 eV of its lowest, in that basis. Its own lowest few and each of theirs were then run in the triple-zeta basis, where each method gives its lowest. They all start from r²SCAN's orbitals, so they can miss a state that it puts higher or lacks, as where Hartree–Fock would part the two spins further, or slide into another of the same symmetry. No solution's stability was tested, so one may be a saddle point, and too high. For each free atom, up to eight within 2 eV were run in every method. A d-block atom was also run from every high-spin filling of its s and d orbitals, and of their hybrids. Under about 100 eV, Hartree–Fock then made a like search of its own for the pair, and gives the lower of its two results. MP2 and CCSD(T) weren't run on that search's states.", "correlated_methods": "CCSD(T) is unrestricted MP2 in the triple-zeta basis, plus the difference between CCSD(T) and MP2 in the double-zeta one, without its highest empty orbitals. For the pair it's the lowest over the configurations that are lowest in r²SCAN, ωB97M-V or MP2. A run with an amplitude over 0.6 has broken down, and isn't counted, for the pair or for an atom. CCSD(T) also needs the same Hartree–Fock determinant in both bases. So under 100 eV it isn't given where a jump in the difference between their MP2 correlation energies suggests otherwise, as at about 0.2% of points. MP2 and CCSD(T) correlate the outer 34 of the 38 electrons, and are given only at distances where a gap still lies between those and the rest. In MP2 tests of four heavy pairs that freeze shallow shells, that raised the repulsion by up to 4% at 20 to 110 eV, and by up to 16% at a few eV.", "formulas": "ZBL, Kr–C and Molière aren't calculations of this pair. They're the general screened Coulomb formulas that simulators of sputtering and implantation use, with the last two on Firsov's screening length, as in SDTrimSP's manual (Mutzke et al., report IPP 2019-02).", "numerical_checks": "A sample of 89 pairs was searched again, about twice as widely. Atoms with open d shells are the hardest to search, and there is one such atom in 39 of those pairs, and two in 14. Of the sample's 1845 distances, the second search was over 0.05 eV lower at 5 (at worst by 0.08 eV, for Mg–La at 2.2 Å, or 4% of its energy of 2.11 eV), and the first at 4 (at worst by 0.12 eV, for Br–Zr at 2 Å, or 7.1% of its energy of -1.67 eV). At 24 test geometries of 12 pairs, a much finer grid, exact integrals on the same density, and dropping fewer nearly dependent functions each moved r²SCAN's repulsion by at most 0.004 eV, and at most 0.7%.", "lab_check": "This sort of pair hasn't been checked against measurements, which we have only for pairs of noble gases. Pairs of noble gases missed our check against 26 curves of 14 pairs, which were fitted to the scattering of fast beams between 1954 and 1974, and mostly come from one review (Leonas, Sov. Phys. Usp. 15, 266 (1973)). At the middles of those curves, from 0.4 to 78 eV, r²SCAN's closest approach is off by a mean 5.4% (the mark was 5%, the signed mean is +3.7% and the worst 13%), CCSD(T)'s by 5.4% and the ZBL formula's by 9.7%. In its changes between pairs, of a mean 0.61 Å, r²SCAN is off by 21% (the mark was a third), with the right sign in 219 of the 222 over 0.1 Å.", "free_atoms_in_r²SCAN": {"Ar": {"spin": 0, "highest_filled_level_eV": -10.71}, "Ca": {"spin": 0, "highest_filled_level_eV": -3.83}}, "energies_eV": [{"distance_Å": 0.2, "r²SCAN": 7097.1, "LDA": 7080.7, "PBE0": 7095.0, "ωB97M-V": 7100.2, "Hartree–Fock": 7105.8, "MP2": 7098.8, "CCSD(T)": 7099.8, "ZBL": 6946.3, "Kr–C": 7149.3, "Molière": 6902.9}, {"distance_Å": 0.25, "r²SCAN": 4564.2, "LDA": 4548.3, "PBE0": 4561.7, "ωB97M-V": 4566.3, "Hartree–Fock": 4573.3, "MP2": 4565.4, "CCSD(T)": 4566.2, "ZBL": 4341.2, "Kr–C": 4533.8, "Molière": 4441.8}, {"distance_Å": 0.3, "r²SCAN": 3071.8, "LDA": 3059.2, "PBE0": 3070.8, "ωB97M-V": 3074.4, "Hartree–Fock": 3082.8, "MP2": 3074.9, "CCSD(T)": 3076.2, "ZBL": 2867.5, "Kr–C": 3040.7, "Molière": 3048.0}, {"distance_Å": 0.35, "r²SCAN": 2108.0, "LDA": 2097.7, "PBE0": 2107.3, "ωB97M-V": 2110.1, "Hartree–Fock": 2116.6, "MP2": 2109.4, "CCSD(T)": 2110.8, "ZBL": 1973.2, "Kr–C": 2121.1, "Molière": 2189.5}, {"distance_Å": 0.4, "r²SCAN": 1499.3, "LDA": 1490.9, "PBE0": 1499.0, "ωB97M-V": 1501.4, "Hartree–Fock": 1507.3, "MP2": 1500.2, "CCSD(T)": 1501.5, "ZBL": 1401.8, "Kr–C": 1524.1, "Molière": 1626.2}, {"distance_Å": 0.45, "r²SCAN": 1103.6, "LDA": 1096.5, "PBE0": 1103.7, "ωB97M-V": 1105.8, "Hartree–Fock": 1111.5, "MP2": 1104.3, "CCSD(T)": 1105.5, "ZBL": 1021.9, "Kr–C": 1121.0, "Molière": 1238.1}, {"distance_Å": 0.5, "r²SCAN": 834.4, "LDA": 828.0, "PBE0": 834.6, "ωB97M-V": 836.8, "Hartree–Fock": 841.7, "MP2": 835.9, "CCSD(T)": 836.8, "ZBL": 761.0, "Kr–C": 840.5, "Molière": 960.4}, {"distance_Å": 0.6, "r²SCAN": 510.4, "LDA": 505.1, "PBE0": 510.6, "ωB97M-V": 512.6, "Hartree–Fock": 517.1, "MP2": 512.3, "CCSD(T)": 513.0, "ZBL": 443.9, "Kr–C": 494.9, "Molière": 601.3}, {"distance_Å": 0.7, "r²SCAN": 333.1, "LDA": 328.3, "PBE0": 333.4, "ωB97M-V": 335.0, "Hartree–Fock": 340.1, "MP2": 334.9, "CCSD(T)": 335.0, "ZBL": 272.7, "Kr–C": 306.0, "Molière": 390.4}, {"distance_Å": 0.8, "r²SCAN": 214.3, "LDA": 210.8, "PBE0": 214.6, "ωB97M-V": 216.0, "Hartree–Fock": 220.4, "MP2": 215.8, "CCSD(T)": 216.5, "ZBL": 174.0, "Kr–C": 196.5, "Molière": 259.7}, {"distance_Å": 0.9, "r²SCAN": 137.8, "LDA": 134.8, "PBE0": 138.4, "ωB97M-V": 139.8, "Hartree–Fock": 144.1, "MP2": 139.3, "CCSD(T)": 140.2, "ZBL": 114.4, "Kr–C": 130.0, "Molière": 175.8}, {"distance_Å": 1.0, "r²SCAN": 92.49, "LDA": 89.64, "PBE0": 93.01, "ωB97M-V": 94.03, "Hartree–Fock": 98.11, "MP2": 93.74, "CCSD(T)": 94.61, "ZBL": 77.03, "Kr–C": 87.99, "Molière": 120.6}, {"distance_Å": 1.1, "r²SCAN": 65.94, "LDA": 63.33, "PBE0": 66.38, "ωB97M-V": 67.28, "Hartree–Fock": 71.46, "MP2": 67.17, "CCSD(T)": 67.92, "ZBL": 52.9, "Kr–C": 60.7, "Molière": 83.55}, {"distance_Å": 1.2, "r²SCAN": 47.65, "LDA": 45.21, "PBE0": 47.76, "ωB97M-V": 48.45, "Hartree–Fock": 52.51, "MP2": 48.57, "CCSD(T)": 48.96, "ZBL": 36.95, "Kr–C": 42.49, "Molière": 58.39}, {"distance_Å": 1.3, "r²SCAN": 34.06, "LDA": 32.0, "PBE0": 34.18, "ωB97M-V": 34.82, "Hartree–Fock": 38.34, "MP2": 34.93, "CCSD(T)": 35.32, "ZBL": 26.21, "Kr–C": 30.1, "Molière": 41.1}, {"distance_Å": 1.4, "r²SCAN": 24.45, "LDA": 22.7, "PBE0": 24.57, "ωB97M-V": 25.14, "Hartree–Fock": 28.1, "MP2": 25.23, "CCSD(T)": 25.6, "ZBL": 18.85, "Kr–C": 21.53, "Molière": 29.1}, {"distance_Å": 1.5, "r²SCAN": 17.49, "LDA": 16.01, "PBE0": 17.61, "ωB97M-V": 18.08, "Hartree–Fock": 20.51, "MP2": 18.18, "CCSD(T)": 18.48, "ZBL": 13.73, "Kr–C": 15.52, "Molière": 20.71}, {"distance_Å": 1.6, "r²SCAN": 12.42, "LDA": 11.17, "PBE0": 12.53, "ωB97M-V": 12.92, "Hartree–Fock": 14.86, "MP2": 13.02, "CCSD(T)": 13.25, "ZBL": 10.11, "Kr–C": 11.26, "Molière": 14.8}, {"distance_Å": 1.8, "r²SCAN": 6.139, "LDA": 5.279, "PBE0": 6.252, "ωB97M-V": 6.493, "Hartree–Fock": 7.693, "MP2": 6.55, "CCSD(T)": 6.674, "ZBL": 5.671, "Kr–C": 6.014, "Molière": 7.649}, {"distance_Å": 2.0, "r²SCAN": 3.009, "LDA": 2.431, "PBE0": 3.121, "ωB97M-V": 3.263, "Hartree–Fock": 4.017, "MP2": 3.289, "CCSD(T)": 3.349, "ZBL": 3.301, "Kr–C": 3.263, "Molière": 4.002}, {"distance_Å": 2.2, "r²SCAN": 1.516, "LDA": 1.128, "PBE0": 1.622, "ωB97M-V": 1.701, "Hartree–Fock": 2.198, "MP2": 1.714, "CCSD(T)": 1.739, "ZBL": 1.984, "Kr–C": 1.791, "Molière": 2.115}, {"distance_Å": 2.4, "r²SCAN": 0.821, "LDA": 0.554, "PBE0": 0.913, "ωB97M-V": 0.955, "Hartree–Fock": 1.308, "MP2": 0.963, "CCSD(T)": 0.971, "ZBL": 1.224, "Kr–C": 0.993, "Molière": 1.127}, {"distance_Å": 2.6, "r²SCAN": 0.495, "LDA": 0.297, "PBE0": 0.566, "ωB97M-V": 0.588, "Hartree–Fock": 0.858, "MP2": 0.594, "CCSD(T)": 0.595, "ZBL": 0.771, "Kr–C": 0.554, "Molière": 0.605}, {"distance_Å": 2.8, "r²SCAN": 0.331, "LDA": 0.167, "PBE0": 0.378, "ωB97M-V": 0.387, "Hartree–Fock": 0.61, "MP2": 0.393, "CCSD(T)": 0.395, "ZBL": 0.494, "Kr–C": 0.311, "Molière": 0.327}, {"distance_Å": 3.0, "r²SCAN": 0.235, "LDA": 0.089, "PBE0": 0.259, "ωB97M-V": 0.26, "Hartree–Fock": 0.453, "MP2": 0.267, "CCSD(T)": 0.274, "ZBL": 0.321, "Kr–C": 0.176, "Molière": 0.177}, {"distance_Å": 3.25, "r²SCAN": 0.158, "LDA": 0.027, "PBE0": 0.16, "ωB97M-V": 0.152, "Hartree–Fock": 0.317, "MP2": 0.162, "CCSD(T)": 0.172, "ZBL": 0.19, "Kr–C": 0.087, "Molière": 0.083}, {"distance_Å": 3.5, "r²SCAN": 0.104, "LDA": -0.01, "PBE0": 0.094, "ωB97M-V": 0.081, "Hartree–Fock": 0.219, "MP2": 0.091, "CCSD(T)": 0.103, "ZBL": 0.114, "Kr–C": 0.043, "Molière": 0.039}, {"distance_Å": 3.75, "r²SCAN": 0.064, "LDA": -0.029, "PBE0": 0.05, "ωB97M-V": 0.036, "Hartree–Fock": 0.148, "MP2": 0.044, "CCSD(T)": 0.057, "ZBL": 0.069, "Kr–C": 0.021, "Molière": 0.019}, {"distance_Å": 4.0, "r²SCAN": 0.036, "LDA": -0.037, "PBE0": 0.023, "ωB97M-V": 0.01, "Hartree–Fock": 0.098, "MP2": 0.016, "CCSD(T)": 0.027, "ZBL": 0.042, "Kr–C": 0.011, "Molière": 0.009}], "closest_approach": {"about": "The turning point of a head-on collision with that energy in the centre-of-mass frame, by interpolating each method's energies.", "values": [{"energy_eV": 1, "distance_Å": {"r²SCAN": 2.332, "LDA": 2.233, "PBE0": 2.366, "ωB97M-V": 2.383, "Hartree–Fock": 2.522, "MP2": 2.386, "CCSD(T)": 2.389, "ZBL": 2.486, "Kr–C": 2.397, "Molière": 2.438}, "formulas'_errors_in_%_of_r²SCAN's_distance": {"ZBL": 6.6, "Kr–C": 2.8, "Molière": 4.6}, "of_the_methods_but_Hartree–Fock": {"spread_in_%_of_r²SCAN's_distance": 6.7, "against_ZBL": "all stop the atoms closer together"}}, {"energy_eV": 3, "distance_Å": {"r²SCAN": 2.001, "LDA": 1.946, "PBE0": 2.012, "ωB97M-V": 2.025, "Hartree–Fock": 2.094, "MP2": 2.027, "CCSD(T)": 2.033, "ZBL": 2.037, "Kr–C": 2.028, "Molière": 2.09}, "formulas'_errors_in_%_of_r²SCAN's_distance": {"ZBL": 1.8, "Kr–C": 1.3, "Molière": 4.5}, "of_the_methods_but_Hartree–Fock": {"spread_in_%_of_r²SCAN's_distance": 4.4, "against_ZBL": "all stop the atoms closer together"}}, {"energy_eV": 10, "distance_Å": {"r²SCAN": 1.662, "LDA": 1.63, "PBE0": 1.665, "ωB97M-V": 1.675, "Hartree–Fock": 1.72, "MP2": 1.677, "CCSD(T)": 1.682, "ZBL": 1.604, "Kr–C": 1.637, "Molière": 1.718}, "formulas'_errors_in_%_of_r²SCAN's_distance": {"ZBL": -3.5, "Kr–C": -1.5, "Molière": 3.4}, "of_the_methods_but_Hartree–Fock": {"spread_in_%_of_r²SCAN's_distance": 3.1, "against_ZBL": "all stop the atoms farther apart"}}, {"energy_eV": 30, "distance_Å": {"r²SCAN": 1.338, "LDA": 1.319, "PBE0": 1.34, "ωB97M-V": 1.346, "Hartree–Fock": 1.379, "MP2": 1.347, "CCSD(T)": 1.351, "ZBL": 1.26, "Kr–C": 1.301, "Molière": 1.391}, "formulas'_errors_in_%_of_r²SCAN's_distance": {"ZBL": -5.8, "Kr–C": -2.8, "Molière": 3.9}, "of_the_methods_but_Hartree–Fock": {"spread_in_%_of_r²SCAN's_distance": 2.4, "against_ZBL": "all stop the atoms farther apart"}}, {"energy_eV": 100, "distance_Å": {"r²SCAN": 0.979, "LDA": 0.972, "PBE0": 0.981, "ωB97M-V": 0.983, "Hartree–Fock": 0.995, "MP2": 0.983, "CCSD(T)": 0.985, "ZBL": 0.933, "Kr–C": 0.967, "Molière": 1.051}, "formulas'_errors_in_%_of_r²SCAN's_distance": {"ZBL": -4.7, "Kr–C": -1.3, "Molière": 7.3}, "of_the_methods_but_Hartree–Fock": {"spread_in_%_of_r²SCAN's_distance": 1.3, "against_ZBL": "all stop the atoms farther apart"}}, {"energy_eV": 300, "distance_Å": {"r²SCAN": 0.724, "LDA": 0.721, "PBE0": 0.724, "ωB97M-V": 0.725, "Hartree–Fock": 0.729, "MP2": 0.725, "CCSD(T)": 0.725, "ZBL": 0.68, "Kr–C": 0.704, "Molière": 0.764}, "formulas'_errors_in_%_of_r²SCAN's_distance": {"ZBL": -6.1, "Kr–C": -2.7, "Molière": 5.5}, "of_the_methods_but_Hartree–Fock": {"spread_in_%_of_r²SCAN's_distance": 0.7, "against_ZBL": "all stop the atoms farther apart"}}, {"energy_eV": 1000, "distance_Å": {"r²SCAN": 0.4671, "LDA": 0.4659, "PBE0": 0.4671, "ωB97M-V": 0.4675, "Hartree–Fock": 0.4685, "MP2": 0.4673, "CCSD(T)": 0.4675, "ZBL": 0.4536, "Kr–C": 0.4695, "Molière": 0.4918}, "formulas'_errors_in_%_of_r²SCAN's_distance": {"ZBL": -2.9, "Kr–C": 0.5, "Molière": 5.3}, "of_the_methods_but_Hartree–Fock": {"spread_in_%_of_r²SCAN's_distance": 0.3, "against_ZBL": "all stop the atoms farther apart"}}, {"energy_eV": 3000, "distance_Å": {"r²SCAN": 0.3031, "LDA": 0.3025, "PBE0": 0.303, "ωB97M-V": 0.3032, "Hartree–Fock": 0.3035, "MP2": 0.3032, "CCSD(T)": 0.3033, "ZBL": 0.2943, "Kr–C": 0.3018, "Molière": 0.3023}, "formulas'_errors_in_%_of_r²SCAN's_distance": {"ZBL": -2.9, "Kr–C": -0.4, "Molière": -0.3}, "of_the_methods_but_Hartree–Fock": {"spread_in_%_of_r²SCAN's_distance": 0.2, "against_ZBL": "all stop the atoms farther apart"}}]}, "momentum_transfer_cross_section": {"about": "The classical scattering integral of 1 − cos θ over the impact area, at that energy in the centre-of-mass frame, by our own quadrature. A calculated curve counts only where it's positive, so the pair's attraction is left out. The nuclear stopping is the energy that the moving atom loses to one at rest, integrated over the impact area, and so is that area times half its loss in a head-on collision. It's for the elements' mean masses, and leaves out electronic stopping.", "values": [{"energy_eV": 100, "area_Å²": {"r²SCAN": 3.72, "LDA": 3.65, "PBE0": 3.73, "ωB97M-V": 3.76, "Hartree–Fock": 3.89, "MP2": 3.76, "CCSD(T)": 3.78, "ZBL": 3.31, "Kr–C": 3.56, "Molière": 4.16}, "formulas'_errors_in_%_of_r²SCAN's_area": {"ZBL": -11.1, "Kr–C": -4.5, "Molière": 11.8}, "nuclear_stopping": {"Ar on Ca": {"energy_in_the_laboratory_eV": 200, "eV_Å²": {"r²SCAN": 372.0, "ZBL": 331.0}}, "Ca on Ar": {"energy_in_the_laboratory_eV": 200, "eV_Å²": {"r²SCAN": 373.0, "ZBL": 332.0}}}}, {"energy_eV": 300, "area_Å²": {"r²SCAN": 2.05, "LDA": 2.03, "PBE0": 2.05, "ωB97M-V": 2.06, "Hartree–Fock": 2.09, "MP2": 2.06, "CCSD(T)": 2.06, "ZBL": 1.82, "Kr–C": 1.96, "Molière": 2.32}, "formulas'_errors_in_%_of_r²SCAN's_area": {"ZBL": -11.0, "Kr–C": -4.4, "Molière": 13.4}, "nuclear_stopping": {"Ar on Ca": {"energy_in_the_laboratory_eV": 599, "eV_Å²": {"r²SCAN": 614.0, "ZBL": 546.0}}, "Ca on Ar": {"energy_in_the_laboratory_eV": 601, "eV_Å²": {"r²SCAN": 616.0, "ZBL": 548.0}}}}, {"energy_eV": 1000, "area_Å²": {"r²SCAN": 0.931, "LDA": 0.925, "PBE0": 0.931, "ωB97M-V": 0.934, "Hartree–Fock": 0.939, "MP2": 0.933, "CCSD(T)": 0.934, "ZBL": 0.854, "Kr–C": 0.917, "Molière": 1.05}, "formulas'_errors_in_%_of_r²SCAN's_area": {"ZBL": -8.3, "Kr–C": -1.5, "Molière": 12.3}, "nuclear_stopping": {"Ar on Ca": {"energy_in_the_laboratory_eV": 1997, "eV_Å²": {"r²SCAN": 930.0, "ZBL": 852.0}}, "Ca on Ar": {"energy_in_the_laboratory_eV": 2003, "eV_Å²": {"r²SCAN": 933.0, "ZBL": 855.0}}}}, {"energy_eV": 3000, "area_Å²": {"r²SCAN": 0.404, "LDA": 0.403, "PBE0": 0.404, "ωB97M-V": 0.405, "Hartree–Fock": 0.406, "MP2": 0.405, "CCSD(T)": 0.405, "ZBL": 0.382, "Kr–C": 0.406, "Molière": 0.427}, "formulas'_errors_in_%_of_r²SCAN's_area": {"ZBL": -5.5, "Kr–C": 0.5, "Molière": 5.7}, "nuclear_stopping": {"Ar on Ca": {"energy_in_the_laboratory_eV": 5990, "eV_Å²": {"r²SCAN": 1210.0, "ZBL": 1140.0}}, "Ca on Ar": {"energy_in_the_laboratory_eV": 6010, "eV_Å²": {"r²SCAN": 1220.0, "ZBL": 1150.0}}}}]}, "electronic_states": {"about": "In r²SCAN. The screening is the energy as a share of the bare nuclei's repulsion. The spin is the excess of electrons with one spin over those with the other, or 2S. Where S² is well over S(S + 1), the determinant mixes several spin states, and its spin needn't be the true ground state's. Other methods' spins are given where their lowest configuration's differs. A dipole is positive if the second atom's end is. The next configuration's energy is over the lowest's, and is given only where one that was run lies within 1 eV. It has to differ in its numbers of σ, π, δ or φ electrons, or of doubly filled orbitals.", "values": [{"distance_Å": 0.2, "screening": 0.274, "electrons": "17 σ, 17 π, 4 δ", "spin": 2, "S²": 2.25, "highest_filled_level_eV": -4.82, "dipole_D": 0.55, "spin_in_other_methods": {"LDA": 0, "ωB97M-V": 0, "Hartree–Fock": 4, "MP2": 4, "CCSD(T)": 0}, "next_configuration_eV": 0.08, "starts_tried": 16}, {"distance_Å": 0.25, "screening": 0.22, "electrons": "17 σ, 17 π, 4 δ", "spin": 2, "S²": 2.0, "highest_filled_level_eV": -3.8, "dipole_D": -0.58, "spin_in_other_methods": {"LDA": 0, "PBE0": 0, "ωB97M-V": 0, "MP2": 0, "CCSD(T)": 0}, "next_configuration_eV": 0.1, "starts_tried": 13}, {"distance_Å": 0.3, "screening": 0.178, "electrons": "19 σ, 15 π, 4 δ", "spin": 2, "S²": 2.0, "highest_filled_level_eV": -3.24, "dipole_D": -0.16, "next_configuration_eV": 0.52, "starts_tried": 18}, {"distance_Å": 0.35, "screening": 0.142, "electrons": "18 σ, 16 π, 4 δ", "spin": 0, "S²": 0.0, "highest_filled_level_eV": -1.78, "dipole_D": 3.71, "spin_in_other_methods": {"Hartree–Fock": 2}, "next_configuration_eV": 0.55, "starts_tried": 11}, {"distance_Å": 0.4, "screening": 0.116, "electrons": "18 σ, 16 π, 4 δ", "spin": 0, "S²": 0.0, "highest_filled_level_eV": -2.2, "dipole_D": 3.56, "starts_tried": 10}, {"distance_Å": 0.45, "screening": 0.0958, "electrons": "18 σ, 16 π, 4 δ", "spin": 0, "S²": 0.0, "highest_filled_level_eV": -2.65, "dipole_D": 3.32, "starts_tried": 10}, {"distance_Å": 0.5, "screening": 0.0805, "electrons": "18 σ, 16 π, 4 δ", "spin": 0, "S²": 1.59, "highest_filled_level_eV": -3.67, "dipole_D": 1.27, "spin_in_other_methods": {"LDA": 4}, "next_configuration_eV": 0.5, "starts_tried": 15}, {"distance_Å": 0.6, "screening": 0.0591, "electrons": "18 σ, 16 π, 4 δ", "spin": 4, "S²": 6.01, "highest_filled_level_eV": -5.42, "dipole_D": 0.98, "starts_tried": 15}, {"distance_Å": 0.7, "screening": 0.045, "electrons": "18 σ, 16 π, 4 δ", "spin": 0, "S²": 0.78, "highest_filled_level_eV": -4.44, "dipole_D": 0.62, "spin_in_other_methods": {"MP2": 2}, "next_configuration_eV": 0.51, "starts_tried": 21}, {"distance_Å": 0.8, "screening": 0.0331, "electrons": "18 σ, 18 π, 2 δ", "spin": 4, "S²": 6.0, "highest_filled_level_eV": -4.48, "dipole_D": 0.63, "next_configuration_eV": 0.72, "starts_tried": 19}, {"distance_Å": 0.9, "screening": 0.0239, "electrons": "19 σ, 17 π, 2 δ", "spin": 4, "S²": 6.0, "highest_filled_level_eV": -3.48, "dipole_D": 0.62, "next_configuration_eV": 0.45, "starts_tried": 24}, {"distance_Å": 1.0, "screening": 0.0178, "electrons": "20 σ, 17 π, 1 δ", "spin": 2, "S²": 2.4, "highest_filled_level_eV": -3.2, "dipole_D": 0.57, "spin_in_other_methods": {"Hartree–Fock": 4}, "next_configuration_eV": 0.1, "starts_tried": 24}, {"distance_Å": 1.1, "screening": 0.014, "electrons": "20 σ, 17 π, 1 δ", "spin": 2, "S²": 2.11, "highest_filled_level_eV": -2.9, "dipole_D": 0.38, "next_configuration_eV": 0.09, "starts_tried": 26}, {"distance_Å": 1.2, "screening": 0.011, "electrons": "22 σ, 16 π", "spin": 0, "S²": 0.0, "highest_filled_level_eV": -3.22, "dipole_D": -0.15, "starts_tried": 15}, {"distance_Å": 1.3, "screening": 0.00854, "electrons": "22 σ, 16 π", "spin": 0, "S²": 0.0, "highest_filled_level_eV": -3.3, "dipole_D": 0.41, "starts_tried": 13}, {"distance_Å": 1.4, "screening": 0.0066, "electrons": "22 σ, 16 π", "spin": 0, "S²": 0.0, "highest_filled_level_eV": -3.18, "dipole_D": 0.41, "starts_tried": 12}, {"distance_Å": 1.5, "screening": 0.00506, "electrons": "22 σ, 16 π", "spin": 0, "S²": 0.0, "highest_filled_level_eV": -3.14, "dipole_D": 0.11, "starts_tried": 12}, {"distance_Å": 1.6, "screening": 0.00383, "electrons": "22 σ, 16 π", "spin": 0, "S²": 0.0, "highest_filled_level_eV": -3.15, "dipole_D": -0.36, "starts_tried": 12}, {"distance_Å": 1.8, "screening": 0.00213, "electrons": "22 σ, 16 π", "spin": 0, "S²": 0.0, "highest_filled_level_eV": -3.18, "dipole_D": -1.41, "starts_tried": 12}, {"distance_Å": 2.0, "screening": 0.00116, "electrons": "22 σ, 16 π", "spin": 0, "S²": 0.0, "highest_filled_level_eV": -3.21, "dipole_D": -2.26, "starts_tried": 12}, {"distance_Å": 2.2, "screening": 0.000643, "electrons": "22 σ, 16 π", "spin": 0, "S²": 0.0, "highest_filled_level_eV": -3.24, "dipole_D": -2.79, "starts_tried": 12}, {"distance_Å": 2.4, "screening": 0.00038, "electrons": "22 σ, 16 π", "spin": 0, "S²": 0.0, "highest_filled_level_eV": -3.29, "dipole_D": -3.02, "starts_tried": 12}, {"distance_Å": 2.6, "screening": 0.000248, "electrons": "22 σ, 16 π", "spin": 0, "S²": 0.0, "highest_filled_level_eV": -3.35, "dipole_D": -2.98, "starts_tried": 12}, {"distance_Å": 2.8, "screening": 0.000179, "electrons": "22 σ, 16 π", "spin": 0, "S²": 0.0, "highest_filled_level_eV": -3.42, "dipole_D": -2.74, "starts_tried": 12}, {"distance_Å": 3.0, "screening": 0.000136, "electrons": "22 σ, 16 π", "spin": 0, "S²": 0.0, "highest_filled_level_eV": -3.5, "dipole_D": -2.38, "starts_tried": 12}, {"distance_Å": 3.25, "screening": 9.89e-05, "electrons": "22 σ, 16 π", "spin": 0, "S²": 0.0, "highest_filled_level_eV": -3.58, "dipole_D": -1.86, "starts_tried": 12}, {"distance_Å": 3.5, "screening": 6.99e-05, "electrons": "22 σ, 16 π", "spin": 0, "S²": 0.0, "highest_filled_level_eV": -3.66, "dipole_D": -1.36, "starts_tried": 12}, {"distance_Å": 3.75, "screening": 4.61e-05, "electrons": "22 σ, 16 π", "spin": 0, "S²": 0.0, "highest_filled_level_eV": -3.71, "dipole_D": -0.94, "starts_tried": 12}, {"distance_Å": 4.0, "screening": 2.75e-05, "electrons": "22 σ, 16 π", "spin": 0, "S²": 0.0, "highest_filled_level_eV": -3.76, "dipole_D": -0.61, "starts_tried": 12}]}, "convergence_with_the_basis": [{"distance_Å": 0.3, "r²SCAN_eV": {"double_zeta": 3098.2, "triple_zeta": 3071.8, "quadruple_zeta": 3070.0}, "triple_over_quadruple_in_%": 0.1}, {"distance_Å": 0.7, "r²SCAN_eV": {"double_zeta": 341.8, "triple_zeta": 333.1, "quadruple_zeta": 332.6}, "triple_over_quadruple_in_%": 0.1}, {"distance_Å": 1.3, "r²SCAN_eV": {"double_zeta": 35.11, "triple_zeta": 34.06, "quadruple_zeta": 33.98}, "triple_over_quadruple_in_%": 0.2}, {"distance_Å": 2.0, "r²SCAN_eV": {"double_zeta": 3.162, "triple_zeta": 3.009, "quadruple_zeta": 2.997}, "triple_over_quadruple_in_%": 0.4}], "against_VASP": {"about": "How close VASP's PAW files can come. These are other runs than those above: r²SCAN without spin and with Fermi smearing of 0.3 eV, for the pair and its atoms, so that both codes treat spin and occupations alike. The values are free energies. VASP had its PBE-made files, a cubic box of 11 Å and the stated cutoff. Its error is against PySCF with all electrons, and includes those of its frozen cores, its overlapping spheres, its cutoff and its box, and that of PySCF's basis. The box's reached 3.5% in tests with Cs, at 3 eV. VASP's error is given as a percentage only where the all-electron repulsion is over 3 eV. A null is a run that didn't converge or finish, as VASP's may not where its spheres overlap far.", "values": [{"distance_Å": 0.8, "all_electrons_eV": 214.9, "VASP_eV": {"Ar and Ca_pv at 400 eV": 119.6, "Ar and Ca_sv at 400 eV": 158.9, "Ar_GW and Ca_sv_GW at 900 eV": 207.7}, "error_in_%": {"Ar and Ca_pv at 400 eV": -44.4, "Ar and Ca_sv at 400 eV": -26.0, "Ar_GW and Ca_sv_GW at 900 eV": -3.3}}, {"distance_Å": 0.9, "all_electrons_eV": 138.6, "VASP_eV": {"Ar and Ca_pv at 400 eV": 88.74, "Ar and Ca_sv at 400 eV": 114.0, "Ar_GW and Ca_sv_GW at 900 eV": 139.1}, "error_in_%": {"Ar and Ca_pv at 400 eV": -36.0, "Ar and Ca_sv at 400 eV": -17.7, "Ar_GW and Ca_sv_GW at 900 eV": 0.4}}, {"distance_Å": 1.0, "all_electrons_eV": 92.36, "VASP_eV": {"Ar and Ca_pv at 400 eV": 70.2, "Ar and Ca_sv at 400 eV": 85.71, "Ar_GW and Ca_sv_GW at 900 eV": 95.19}, "error_in_%": {"Ar and Ca_pv at 400 eV": -24.0, "Ar and Ca_sv at 400 eV": -7.2, "Ar_GW and Ca_sv_GW at 900 eV": 3.1}}, {"distance_Å": 1.1, "all_electrons_eV": 65.62, "VASP_eV": {"Ar and Ca_pv at 400 eV": 57.98, "Ar and Ca_sv at 400 eV": 65.78, "Ar_GW and Ca_sv_GW at 900 eV": 67.58}, "error_in_%": {"Ar and Ca_pv at 400 eV": -11.6, "Ar and Ca_sv at 400 eV": 0.2, "Ar_GW and Ca_sv_GW at 900 eV": 3.0}}, {"distance_Å": 1.2, "all_electrons_eV": 47.57, "VASP_eV": {"Ar and Ca_pv at 400 eV": 47.79, "Ar and Ca_sv at 400 eV": 49.75, "Ar_GW and Ca_sv_GW at 900 eV": 48.56}, "error_in_%": {"Ar and Ca_pv at 400 eV": 0.5, "Ar and Ca_sv at 400 eV": 4.6, "Ar_GW and Ca_sv_GW at 900 eV": 2.1}}, {"distance_Å": 1.3, "all_electrons_eV": 34.08, "VASP_eV": {"Ar and Ca_pv at 400 eV": 36.73, "Ar and Ca_sv at 400 eV": 36.32, "Ar_GW and Ca_sv_GW at 900 eV": 34.65}, "error_in_%": {"Ar and Ca_pv at 400 eV": 7.8, "Ar and Ca_sv at 400 eV": 6.6, "Ar_GW and Ca_sv_GW at 900 eV": 1.7}}, {"distance_Å": 1.4, "all_electrons_eV": 24.46, "VASP_eV": {"Ar and Ca_pv at 400 eV": 26.65, "Ar and Ca_sv at 400 eV": 25.87, "Ar_GW and Ca_sv_GW at 900 eV": 24.71}, "error_in_%": {"Ar and Ca_pv at 400 eV": 9.0, "Ar and Ca_sv at 400 eV": 5.7, "Ar_GW and Ca_sv_GW at 900 eV": 1.0}}, {"distance_Å": 1.5, "all_electrons_eV": 17.5, "VASP_eV": {"Ar and Ca_pv at 400 eV": 18.73, "Ar and Ca_sv at 400 eV": 18.21, "Ar_GW and Ca_sv_GW at 900 eV": 17.56}, "error_in_%": {"Ar and Ca_pv at 400 eV": 7.0, "Ar and Ca_sv at 400 eV": 4.1, "Ar_GW and Ca_sv_GW at 900 eV": 0.4}}, {"distance_Å": 1.6, "all_electrons_eV": 12.43, "VASP_eV": {"Ar and Ca_pv at 400 eV": 13.04, "Ar and Ca_sv at 400 eV": 12.79, "Ar_GW and Ca_sv_GW at 900 eV": 12.41}, "error_in_%": {"Ar and Ca_pv at 400 eV": 4.9, "Ar and Ca_sv at 400 eV": 2.9, "Ar_GW and Ca_sv_GW at 900 eV": -0.1}}, {"distance_Å": 1.8, "all_electrons_eV": 6.137, "VASP_eV": {"Ar and Ca_pv at 400 eV": 6.352, "Ar and Ca_sv at 400 eV": 6.282, "Ar_GW and Ca_sv_GW at 900 eV": 6.091}, "error_in_%": {"Ar and Ca_pv at 400 eV": 3.5, "Ar and Ca_sv at 400 eV": 2.4, "Ar_GW and Ca_sv_GW at 900 eV": -0.8}}, {"distance_Å": 2.0, "all_electrons_eV": 2.997, "VASP_eV": {"Ar and Ca_pv at 400 eV": 3.121, "Ar and Ca_sv at 400 eV": 3.063, "Ar_GW and Ca_sv_GW at 900 eV": 2.957}}]}, "run_times": ["a free atom's levels in PySCF, in r²SCAN and then Hartree–Fock, to choose its frozen core, 2 runs (1 atoms): 3 s each on 16 vCPUs (AMD EPYC).", "all-electron runs of a free atom in PySCF: a search of its configurations in r²SCAN, and then LDA, PBE0, ωB97M-V, Hartree–Fock, MP2 and CCSD(T), 2 runs (1 atoms): 12 to 32 s each on 16 vCPUs (AMD EPYC).", "all-electron runs of the pair at each distance in PySCF: a search of its configurations in r²SCAN, and then LDA, PBE0, ωB97M-V, Hartree–Fock, MP2 and CCSD(T) (2 atoms): 2,932 s on 16 vCPUs (AMD EPYC).", "a search of the pair's configurations, in all-electron Hartree–Fock in PySCF (2 atoms): 208 s on 16 vCPUs (AMD EPYC).", "all-electron r²SCAN single points without spin in PySCF, of the pair and its atoms (2 atoms): 48 s on 16 vCPUs (Intel Xeon)."]}